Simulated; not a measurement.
{"formula": "Nb4CoSi", "space_group": "P4/mcc", "property": "surface energy and work function", "of": {"face": "(1 0 1)", "termination": "2 Nb, with CoSi at 0.35 Å beneath it as cut"}, "method": {"name": "r²SCAN on a slab", "program": "dft", "known_error": "In our r²SCAN tests, work functions were 0.2 eV too low on average and up to 0.7 (37 faces of 16 crystals), and five elements' mean surface energies within 21% of measurement; compounds' are untested."}, "notes": ["The slab has no spin, so any moment that Co would take up at the face is left out.", "The surface stress is rough: in our test on one face of a metal, it went from 0.8 to 1.9 N/m with the mesh and the thickness.", "The slab is bare and stoichiometric. A learned potential (PET-OMat) chose its cut and starting positions, from which r²SCAN relaxed it. A reconstruction may have been missed, and no other thickness was tried.", "The remaining notes are on the crystal's structure and ground state.", "r²SCAN puts the magnetic metals Cr, Fe and Co too low in energy beside many of their compounds, so one that has been made can seem unstable, most of all where that element is among its competing phases."], "structure": {"cell": {"a": 6.184, "c": 4.999}, "sites": [["Nb", "8m", 0.1519, 0.3324, 0], ["Co", "2a", 0, 0, 0.25], ["Si", "2c", 0.5, 0.5, 0.25]], "relaxed_in": "r²SCAN", "starting_structure": "a calculated one from the Materials Project", "slab": {"atoms": 36, "thickness_A": 11.7, "surface_cell": {"a": 6.18, "b": 7.95, "gamma": 90.0}}}, "values": {"surface_energy_J_per_m2": 2.59, "work_function_eV": 4.09, "tensile_surface_stress_averaged_over_directions_N_per_m": 2.4, "outer_atoms_move_out_from_slab_middle_A": {"Nb": -0.19}}, "ground_state": {"method": "r²SCAN", "program": "dft", "energy_above_hull_meV_per_atom": 25, "magnetic_order": "none"}, "notes_on_the_results": {"notes": ["The cut breaks 36.6 Nb–Nb (2.80 to 3.38 Å), 8.1 Nb–Co (2.58 Å), 8.1 Nb–Si (2.70 Å), 2.0 Co–Co (2.50 Å) and 2.0 Si–Si (2.50 Å) bonds per nm², for the two new faces together."]}, "run_times": {"this_property": ["The learned potential PET-OMat, first guess at the structure, which DFT may not use (12 atoms): 10 s on 4 vCPUs (AMD EPYC).", "The learned potential PET-OMat, screening and relaxations of candidate slabs, 4 runs (at most 112 atoms): from 32 s (1 face) to 2.3 min (13 faces) on 16 vCPUs, summing to 5.2 min.", "r²SCAN relaxation in a fixed cell, 5 runs (cell with vacuum): from 41 s (24 atoms, 48 k-points, 6 steps) to 2.7 min (72 atoms, 18 k-points, 6 steps) on 16 vCPUs (AMD EPYC), summing to 6.2 min.", "r²SCAN single point, 10 runs: from 12 s (12 atoms, 1,053 k-points) to 2.8 min (72 atoms, 45 k-points, cell with vacuum) on 16 vCPUs (AMD EPYC), summing to 8.4 min.", "Together these used 5.3 vCPU-hours.", "These runs were for 5 cuts of its faces together."]}}